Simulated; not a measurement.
{"formula": "ScPd6Ga", "space_group": "Cmmm", "property": "Bader charges", "method": {"name": "r²SCAN, with Bader's analysis of the density", "program": "our DFT code", "known_error": "In our tests on over 100 crystals, our DFT code's and VASP's mean charges of an element differed by 0.01 e in the median, and by about 0.3 e at most, in perchlorates, where our DFT code's match a calculation with all the electrons."}, "notes": ["A Bader charge is not an oxidation state: in a salt it's usually smaller, and in an alloy it also counts how the atoms share the space.", "Our own script averages the atoms' charges, and gives any maximum of the density on a bond between two like atoms of a non-metal or metalloid to those atoms.", "Electrons between the atoms, as in an electride, count as an atom's unless the density has a maximum there."], "values": {"mean_charges_e": {"Sc": 1.66, "Pd": -0.39, "Ga": 0.67}, "mean_basin_volumes_Å3": {"Sc": 9.8, "Pd": 16.6, "Ga": 12.1}}, "structure": {"cell": {"a": 7.684, "b": 8.044, "c": 3.934}, "sites": [["Sc", "2a", 0, 0, 0], ["Pd", "4e", 0.25, 0.25, 0], ["Pd", "4h", 0.2709, 0, 0.5], ["Pd", "4j", 0, 0.2388, 0.5], ["Ga", "2b", 0.5, 0, 0]], "relaxed_in": "r²SCAN", "starting_structure": "a calculated one from the Alexandria database"}, "ground_state": {"method": "r²SCAN", "program": "our DFT code", "energy_above_hull_meV_per_atom": 21, "magnetic_order": "none"}, "run_times": {"this_property": ["Our DFT code, r²SCAN single point with Bader charges (8 atoms, 792 k-points): 36 s on 4 vCPUs (AMD EPYC)."]}}